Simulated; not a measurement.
{"formula": "SrSnF6", "space_group": "Fm-3m", "property": "phonon spectrum", "method": {"name": "harmonic phonons by finite displacements in r²SCAN", "program": "Our DFT code for the forces and phonopy 4.13 for the interpolation, with our own scripts for the force constants and sums", "known_error": "In our tests of r²SCAN, 11 of 136 crystals with a measured structure had an imaginary mode, and in 7 crystals whose lowest mode was at 20i to 73i cm⁻¹, VASP's lay within 9 cm⁻¹ of it."}, "notes": ["The LO–TO splitting is from Born charges and ε∞ found by perturbation theory in our DFT code with r²SCAN.", "The optical frequencies at Γ are without the shift of the longitudinal modes.", "The zone's boundary is listed only where a wave doubles the cell.", "A negative frequency is an imaginary one.", "The values leave out spin–orbit coupling.", "The remaining notes are on the crystal's structure and ground state.", "The gap of a halide in r²SCAN is typically 25 to 35% too narrow, by our tests."], "caution": "Some of these results are doubtful; see the notes after them.", "structure": {"cell": {"a": 8.756}, "sites": [["Sr", "4a", 0, 0, 0], ["Sn", "4b", 0.5, 0.5, 0.5], ["F", "24e", 0.275, 0, 0]], "relaxed_in": "r²SCAN", "starting_structure": "a calculated one, made by putting other elements into a structure from the Materials Project or the Crystallography Open Database and relaxing it with the learned potential PET-OMat"}, "values": {"has_imaginary_modes": null, "highest_frequency_cm-1": 625, "optical_frequencies_at_gamma_cm-1": [-13, -13, -13, 135, 135, 135, 152, 152, 152, 228, 228, 228, 242, 242, 242, 488, 488, 559, 559, 559, 615], "highest_longitudinal_frequency_at_gamma_cm-1": 623, "frequencies_at_zone_boundary_cm-1": {"X": [-11, 30, 30, 53, 66, 66, 140, 142, 142, 146, 148, 148, 211, 211, 233, 255, 255, 283, 488, 549, 561, 561, 564, 610], "L": [34, 44, 44, 88, 88, 108, 130, 146, 146, 146, 146, 162, 218, 218, 234, 234, 235, 261, 484, 484, 563, 563, 612, 625]}, "dispersion_cm-1": {"(ζ, 0, 0)": {"ζ = 0": [-13, -13, -13, 0, 0, 0, 135, 135, 135, 152, 152, 200, 228, 228, 228, 242, 242, 256, 488, 488, 559, 559, 615, 623], "ζ = 1/4*": [-13, 13, 13, 19, 19, 60, 136, 136, 136, 152, 152, 189, 224, 224, 229, 245, 245, 256, 488, 491, 560, 560, 614, 621], "ζ = 1/2": [-12, 22, 22, 43, 43, 99, 137, 139, 139, 150, 150, 158, 218, 218, 231, 250, 250, 264, 488, 501, 560, 560, 609, 613], "ζ = 3/4*": [-11, 28, 28, 59, 59, 84, 139, 141, 141, 144, 148, 148, 213, 213, 232, 253, 253, 277, 488, 524, 560, 560, 588, 611], "ζ = 1": [-11, 30, 30, 53, 66, 66, 140, 142, 142, 146, 148, 148, 211, 211, 233, 255, 255, 283, 488, 549, 561, 561, 564, 610]}, "(ζ, ζ, 0)": {"ζ = 0": [-13, -13, -13, 0, 0, 0, 135, 135, 135, 152, 152, 200, 228, 228, 228, 242, 242, 256, 488, 488, 559, 559, 615, 623], "ζ = 1/4*": [15, 18, 23, 27, 57, 64, 134, 137, 139, 151, 152, 186, 224, 226, 228, 237, 249, 257, 486, 489, 560, 561, 614, 622], "ζ = 1/2": [35, 39, 41, 47, 88, 102, 133, 140, 143, 148, 149, 162, 219, 219, 223, 234, 259, 262, 484, 497, 561, 563, 612, 615], "ζ = 3/4*": [27, 48, 58, 61, 65, 73, 139, 141, 141, 147, 147, 157, 213, 213, 224, 247, 258, 277, 486, 517, 562, 563, 593, 610], "ζ = 1": [-11, 30, 30, 53, 66, 66, 140, 142, 142, 146, 148, 148, 211, 211, 233, 255, 255, 283, 488, 549, 561, 561, 564, 610]}, "(ζ, ζ, ζ)": {"ζ = 0": [-13, -13, -13, 0, 0, 0, 135, 135, 135, 152, 152, 200, 228, 228, 228, 242, 242, 256, 488, 488, 559, 559, 615, 623], "ζ = 1/8*": [4, 11, 11, 30, 30, 36, 134, 136, 136, 152, 152, 196, 226, 226, 230, 242, 242, 256, 488, 488, 560, 560, 615, 623], "ζ = 1/4": [22, 30, 30, 58, 58, 68, 133, 140, 140, 151, 151, 185, 223, 223, 232, 239, 239, 258, 486, 486, 561, 561, 613, 624], "ζ = 3/8*": [31, 41, 41, 79, 79, 95, 131, 143, 143, 149, 149, 171, 220, 220, 234, 236, 236, 260, 484, 484, 562, 562, 612, 625], "ζ = 1/2": [34, 44, 44, 88, 88, 108, 130, 146, 146, 146, 146, 162, 218, 218, 234, 234, 235, 261, 484, 484, 563, 563, 612, 625]}}, "density_of_states": {"bin_width_cm-1": 40, "percent_of_modes": [7, 13, 4, 23, 2, 15, 10, 0, 0, 0, 0, 0, 8, 1, 9, 7], "percent_imaginary": 0.3}, "mean_frequency_cm-1": null, "zero_point_energy_meV_per_atom": null, "vibrational_entropy_J_per_K_mol_atoms": null, "isochoric_heat_capacity_J_per_K_mol_atoms": null}, "ground_state": {"method": "r²SCAN", "program": "our DFT code", "energy_above_hull_meV_per_atom": 16, "magnetic_order": "none"}, "notes_on_the_results": {"notes": ["The force constants are from frozen waves at 8 distinct wavevectors, on a superlattice that is at least 24 Å across. One more wave was calculated, where the interpolation was imaginary. One further wave was calculated apart, and the interpolation doesn't use it.", "It isn't settled whether any mode is imaginary. The lowest calculated mode is 13i cm⁻¹ at Γ. That mode's stiffness is within the calculation's noise of zero. It has 100% of its kinetic energy on F. F moves furthest.", "The sums over the modes don't count as values, since they need every mode to be real, which is in doubt. With every imaginary mode, which is 0.3% of all, taken as a real one of the same size, the sums over the zone give a mean frequency of 248 cm⁻¹, a zero-point energy of 46.1 meV per atom, and at 298 K an entropy of 31.5 and a heat capacity of 21.3 J/(K·mol of atoms). The lowest gap in the spectrum runs from 108 to 130 cm⁻¹.", "The dispersion's lines are in the reciprocal axes of the conventional cell, and run from Γ up to the wave that doubles the primitive cell. A point with * is interpolated, which is least sure for the lowest branches, and can make a real mode imaginary. At ζ = 0 the longitudinal modes have their shift for that direction. Here the interpolation may well make the lowest modes too soft.", "The remaining notes are on the crystal's structure and ground state.", "The crystal lies 16 meV per atom above another structure of this formula, one from our own calculations in space group P4_2/m."]}, "run_times": {"this_property": ["Our DFT code, r²SCAN single point, 14 runs: from 6 s (8 atoms, 4×4×4 k-mesh) to 27 s (16 atoms, 32 k-points) on 4 vCPUs (AMD EPYC), summing to 3.8 min.", "Our DFT code, r²SCAN single point, 29 runs: from 10 s (24 atoms, 25 k-points) to 29 s (40 atoms, 25 k-points) on 16 vCPUs, summing to 7.8 min.", "Our DFT code, r²SCAN DFPT permittivity and Born charges with their ground state (8 atoms, 4×4×4 k-mesh, further k-points of its own for the field's response): 17 s on 4 vCPUs (AMD EPYC).", "phonopy, phonon spectrum and thermal properties from given force constants (8 atoms): 3 s on 4 vCPUs (AMD EPYC).", "phonopy, phonon density of states from given force constants (8 atoms): 4 s on 4 vCPUs (AMD EPYC).", "phonopy, phonon dispersion from given force constants (8 atoms): 2 s on 4 vCPUs (AMD EPYC).", "Together these used 2.4 vCPU-hours."]}}